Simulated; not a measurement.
{"material": "amorphous Ta₂O₅", "defect": "Sc in place of Ta", "method": "These results are calculated by density functional theory, in the hybrid HSE06 unless a key names another functional. The film is modelled by 6 periodic cells, with no surface, which were chosen from 8 for a low energy and a wide gap. First the learned potential PET-MAD-S 1.6 quenched them from the melt at about 70 K/ps, with springs to keep hot anions from pairing. r²SCAN then aged each by keeping whichever of over 100 local disturbances lowered it, and r²SCAN+rVV10 relaxed it to zero stress. Plain r²SCAN then relaxed its atoms once more. Each site is a random Ta atom of a cell. The film only relaxes about the defect, and isn't melted or annealed with it, so an impurity that was there during growth may be bonded otherwise. Our plane-wave PAW DFT code relaxed each charge at fixed volume and spin, first in r²SCAN (500 eV) from distorted starts and from the neighbouring charges' structures, and then in HSE06 (450 eV) from the best of those, at Γ. Spin–orbit coupling and zero-point motion are left out. Charged cells have Kumagai and Oba's correction, and vertical levels that of Gake et al., both in our own code, with the film's dielectric constants from perturbation theory in r²SCAN, at Γ in one to three of its cells.", "known_error": "In our tests, mostly on vacancies, H and main-group guests in oxides and nitrides, a site's thermodynamic level in HSE06 moved by 0.05 eV in VASP at the same structures (root mean square), by 0.2 in a cell four times as large, and by 0.2 with 60% more starts, which moved a mean of six sites by 0.1. Most hardly moved, and a few by 1 eV or more. Those starts moved HSE06's vertical levels by 0.4 eV, and formation energies in both HSE06 and r²SCAN by 0.2, apart from two sites in Si₃N₄. Where we compared them, HSE06's gaps of such cells lay from about 1.5 eV under measured ones (SiO₂ and AlN) to about 1 over (Nb₂O₅), so whether a level near an edge is in a real film's gap isn't settled.", "check_against_measurements": "In HSE06, eleven vertical levels in amorphous oxides were 0.9 eV from measured absorption, photoemission and detrapping energies (root mean square), which misses our bar of 0.6, though an absorption also has the attraction that these leave out. The error in a change was 1.2 eV, against 2.1 for predicting none. HSE06's thermodynamic levels in two silicate glasses failed against redox potentials in melts: under 80% of pairs were in order, and changes were worse than predicting none. A melt compensates each charge and these cells don't, and the errors follow the defect's charge, by about 1 eV for each unit.", "definitions": "A level is the Fermi level at which two relaxed charges are equal in energy, whatever barrier lies between them. A vertical level keeps the atoms of its first charge, and has no attraction between electron and hole. Each method's edges are its own highest filled and lowest empty levels of the same cell with nothing added. They can be tail states, and they and the film's own traps can lie on the miscoordinated atoms that a fast quench leaves. U is the level at which a charge gains an electron less that at which it loses one. It is given only at sites where every carrier is on or beside the defect, and the spin on the Sc changes in both steps with no bond between anions made or broken, so its mean needn't be the difference of the mean levels. A carrier counts as spread if under about half of it lies in a sphere of 15 atoms' volume. So small a cell can't hold a shallow, hydrogen-like state. A state with no unpaired electron is spin-restricted. Each method has its own state of each charge, which is the lowest that it found, except that one with a spread carrier has to be 0.7 eV lower to count, and one with a carrier trapped elsewhere 0.5 eV. Charges that weren't tried can be lower, as the film itself can trap further carriers. A bond is any contact within 0.45 Å of the covalent radii's sum that no third atom bridges at over 80°. Formation energies have the Fermi level at the method's own valence edge, and exchange atoms with hcp Sc and bcc Ta. They leave out what the glass itself gained, where undoing the defect shows a gain. If the Sc held all the change, its formal valence would be the charge plus 5. An atom's spin or share is that in its Voronoi cell.", "charges_tried": ["0", "−1", "−2"], "site": "6 of 6", "place_angstrom": [3.45, 10.6, 8.03], "bonds_of_the_Ta_that_was_there_in_r2scan": "O at 1.81, O at 1.87, O at 1.92, O at 1.98, O at 2.05, O at 2.59 Å", "the_host_cells_atoms_by_number_of_bonds_in_r2scan": {"O": {"2": 54, "3": 21}, "Ta": {"4": 1, "5": 9, "6": 18, "7": 2}}, "structure_before_relaxing_made_from_the_r2scan_host": {"lattice_angstrom": [[11.771, -0.259, -0.158], [-0.258, 11.714, 0.072], [-0.147, 0.063, 10.835]], "positions_angstrom": {"O1": [6.88, 5.65, 2.78], "O2": [3.8, 0.93, 8.19], "O3": [10.75, 1.14, 3.87], "O4": [6.19, 8.53, 7.12], "O5": [8.62, 11.17, 3.33], "O6": [0.07, 5.25, 7.31], "O7": [11.25, 5.93, 4.68], "O8": [5.7, 2.17, 9.89], "O9": [7.59, 6.25, 7.73], "O10": [4.79, 5.9, 7.98], "O11": [0.36, 3.97, 9.86], "O12": [8.88, 4.71, 0.42], "O13": [8.34, 9.63, 6.53], "O14": [4.68, 4.22, 3.54], "O15": [10.03, 8.7, 3.91], "O16": [6.92, 3.32, 1.42], "O17": [3.72, 3.0, 0.75], "O18": [0.02, 7.33, 10.18], "O19": [7.99, 8.76, 2.0], "O20": [2.47, 4.02, 6.28], "O21": [2.38, 10.32, 9.46], "O22": [5.54, 10.63, 3.24], "O23": [1.29, 1.76, 7.26], "O24": [2.24, 11.01, 6.67], "O25": [1.93, 5.25, 3.95], "O26": [4.18, 1.75, 5.39], "O27": [5.2, 10.63, 8.81], "O28": [0.22, 9.36, 5.98], "O29": [8.71, 3.28, 3.51], "O30": [5.91, 9.42, 0.52], "O31": [2.63, 3.12, 8.89], "O32": [11.24, 0.87, 9.79], "O33": [4.19, 6.58, 5.5], "O34": [7.0, 7.18, 4.82], "O35": [10.67, 11.43, 1.7], "O36": [6.95, 1.12, 4.34], "O37": [3.32, 9.97, 1.47], "O38": [2.08, 2.46, 3.25], "O39": [4.24, 0.28, 0.14], "O40": [1.94, 1.11, 10.06], "O41": [7.75, 3.27, 7.35], "O42": [1.88, 0.48, 1.67], "O43": [-0.07, 3.37, 5.35], "O44": [5.27, 11.01, 6.23], "O45": [9.28, 1.61, 5.73], "O46": [8.77, 1.92, 9.84], "O47": [9.37, 9.86, 0.3], "O48": [9.12, 7.62, 10.1], "O49": [10.74, 8.2, 1.55], "O50": [4.25, 6.86, 3.08], "O51": [7.81, 0.35, 7.66], "O52": [9.7, 5.87, 2.59], "O53": [6.9, 6.97, 10.6], "O54": [10.74, 9.3, 8.57], "O55": [1.86, 6.74, 6.01], "O56": [1.03, 7.52, 3.08], "O57": [8.87, 1.57, 1.63], "O58": [0.51, 10.06, 0.28], "O59": [6.21, 4.84, 5.71], "O60": [0.43, 10.75, 3.52], "O61": [9.99, 5.4, 8.98], "O62": [2.64, 8.86, 4.65], "O63": [4.86, 3.24, 7.58], "O64": [4.79, 1.31, 2.74], "O65": [1.16, 0.84, 4.98], "O66": [9.68, 7.58, 6.49], "O67": [11.65, 2.16, 1.5], "O68": [6.76, 0.35, 0.83], "O69": [10.55, 11.29, 6.5], "O70": [6.91, 4.48, 9.39], "O71": [3.49, 8.67, 7.61], "O72": [2.02, 6.32, 8.67], "O73": [3.15, 11.3, 4.21], "O74": [10.78, 2.15, 7.67], "O75": [7.52, 9.66, 9.23], "Ta76": [7.51, 8.73, 10.9], "Ta77": [8.28, 4.61, 2.24], "Ta78": [7.33, 2.0, 0.21], "Ta79": [5.55, 5.86, 4.2], "Ta80": [9.51, 9.79, 2.37], "Ta81": [8.82, 1.89, 7.7], "Ta82": [6.67, 10.31, 7.66], "Ta83": [0.74, 2.27, 9.05], "Ta84": [7.74, 7.66, 6.42], "Ta85": [3.79, 2.84, 2.63], "Ta86": [1.61, 10.39, 4.97], "Ta87": [8.26, 5.8, 9.72], "Ta88": [5.14, 0.19, 4.53], "Ta89": [2.67, 7.04, 4.08], "Ta90": [10.46, 1.18, 0.57], "Ta91": [0.7, 1.01, 3.05], "Ta92": [11.39, 1.3, 5.82], "Ta93": [3.27, 2.45, 6.86], "Ta94": [0.82, 4.99, 5.5], "Ta95": [3.26, 6.86, 7.36], "Ta96": [0.15, 5.69, 9.08], "Ta97": [8.71, 1.35, 3.82], "Ta98": [10.39, 9.36, 6.75], "Ta99": [3.81, 2.0, 9.96], "Ta100": [5.1, 10.8, 1.44], "Ta101": [10.8, 8.6, 10.43], "Ta102": [10.94, 7.14, 3.25], "Ta103": [6.14, 4.61, 7.6], "Ta104": [2.13, 10.98, 0.42], "Sc105": [3.45, 10.6, 8.03]}}, "gap_in_hse06_ev": 4.88, "gap_in_r2scan_ev": 3.79, "levels": [{"charges": "0/−1", "above_valence_edge_in_hse06_ev": 2.46, "below_conduction_edge_in_hse06_ev": 2.42, "above_valence_edge_in_r2scan_ev": 1.42, "notes_on_hse06": ["Here the spin changes on the atoms beside the Sc, and hardly on the Sc itself."]}, {"charges": "−1/−2", "above_valence_edge_in_hse06_ev": 1.34, "below_conduction_edge_in_hse06_ev": 3.53, "above_valence_edge_in_r2scan_ev": 0.67, "notes_on_hse06": ["Here the spin changes on the atoms beside the Sc, and hardly on the Sc itself."]}, {"charges": "0/−2", "above_valence_edge_in_hse06_ev": 1.9, "below_conduction_edge_in_hse06_ev": 2.98, "above_valence_edge_in_r2scan_ev": 1.04}], "vertical_levels": [{"from_charge": "−1", "to_charge": "−2", "above_valence_edge_in_hse06_ev": 3.34, "below_conduction_edge_in_hse06_ev": 1.54}], "states_in_hse06": [{"charge": "0", "unpaired_electrons": 0, "carriers": "on or beside the defect", "lowest_of_the_charges_tried_at_fermi_levels": "below 1.90 eV", "formation_energy_in_r2scan_ev": 2.73, "bonds_of_the_added_Sc": "O at 1.94, O at 1.95, O at 2.05, O at 2.10, O at 2.15, O at 2.50 Å", "new_bonds_between_anions": ["O24–O73 at 1.43 Å"], "other_minima": [{"uncorrected_energy_over_this_in_hse06_ev": 0.19, "unpaired_electrons": 0}, {"uncorrected_energy_over_this_in_hse06_ev": 0.46, "unpaired_electrons": 0}], "unpaired_electrons_tried_in_either_method": [0, 2], "starts": {"HSE06": 3, "r²SCAN": 31}, "largest_force_ev_per_angstrom": 0.026, "relaxed_positions_of_atoms_that_moved_over_0.15_angstrom": {"O4": [6.25, 8.6, 7.24], "O12": [8.79, 4.59, 0.4], "O15": [10.13, 8.49, 3.89], "O19": [8.21, 8.72, 2.11], "O21": [2.3, 10.4, 9.34], "O22": [5.27, 10.66, 3.34], "O24": [2.54, 11.15, 6.17], "O28": [0.3, 9.39, 6.14], "O30": [6.05, 9.44, 0.72], "O35": [10.69, 11.57, 1.58], "O37": [3.38, 9.86, 1.26], "O38": [2.03, 2.52, 3.1], "O42": [1.92, 0.19, 1.86], "O44": [5.44, 11.1, 6.31], "O52": [9.67, 5.74, 2.48], "O53": [6.98, 6.95, 10.76], "O56": [1.0, 7.15, 2.85], "O60": [-0.08, 10.66, 3.51], "O62": [2.23, 8.89, 4.2], "O64": [4.65, 1.3, 2.9], "O65": [1.13, 0.74, 4.79], "O73": [3.14, 11.13, 4.87], "O75": [7.6, 9.68, 9.4], "Ta76": [7.62, 8.71, 11.08], "Ta80": [9.77, 9.8, 2.42], "Ta82": [6.7, 10.35, 7.91], "Ta86": [1.25, 10.32, 4.83], "Ta88": [5.31, 0.29, 4.66], "Ta90": [10.45, 1.29, 0.46], "Ta91": [0.69, 1.08, 2.86], "Ta102": [10.94, 6.95, 3.15], "Ta104": [2.16, 10.89, 0.22], "Sc105": [3.59, 10.6, 7.91]}}, {"charge": "−1", "unpaired_electrons": 1, "carriers": "on or beside the defect", "formation_energy_in_r2scan_ev": 4.15, "correction_included_in_hse06_ev": 0.14, "bonds_of_the_added_Sc": "O at 1.92, O at 1.98, O at 2.04, O at 2.14, O at 2.17, O at 2.52 Å", "atoms_with_most_spin": [{"atom": "O24", "spin": 0.81, "from_the_added_atom_angstrom": 2.1, "bonds": "Ta at 2.01, Sc at 2.14 Å"}, {"atom": "O28", "spin": 0.17, "from_the_added_atom_angstrom": 3.9, "bonds": "Ta at 1.94, Ta at 1.95 Å"}], "other_minima": [{"uncorrected_energy_over_this_in_hse06_ev": 0.23, "unpaired_electrons": 1}], "unpaired_electrons_tried_in_either_method": [1], "starts": {"HSE06": 4, "r²SCAN": 17}, "largest_force_ev_per_angstrom": 0.027, "relaxed_positions_of_atoms_that_moved_over_0.15_angstrom": {"O21": [2.53, 10.15, 9.56], "O22": [5.34, 10.61, 3.42], "O24": [1.44, 10.87, 7.06], "O26": [4.23, 1.92, 5.34], "O27": [5.2, 10.72, 8.67], "O30": [5.91, 9.5, 0.68], "O36": [6.96, 1.26, 4.19], "O44": [5.94, 11.3, 6.14], "O51": [8.07, 0.3, 7.89], "O62": [2.55, 8.91, 4.5], "O64": [4.59, 1.11, 2.82], "O68": [6.7, 0.39, 1.0], "O71": [3.42, 8.57, 7.48], "O73": [3.37, 11.12, 5.44], "Ta86": [1.55, 10.39, 5.12], "Ta88": [5.23, 0.27, 4.67], "Ta100": [5.01, 10.84, 1.58], "Ta104": [2.15, 10.89, 0.28], "Sc105": [3.39, 10.56, 7.89]}}, {"charge": "−2", "unpaired_electrons": 0, "lowest_of_the_charges_tried_at_fermi_levels": "above 1.90 eV", "formation_energy_in_r2scan_ev": 4.82, "correction_included_in_hse06_ev": 0.4, "bonds_of_the_added_Sc": "O at 1.90, O at 1.94, O at 2.01, O at 2.06, O at 2.20, O at 2.79 Å", "other_minima": [{"uncorrected_energy_over_this_in_hse06_ev": 0.1, "unpaired_electrons": 0}], "unpaired_electrons_tried_in_either_method": [0], "starts": {"HSE06": 3, "r²SCAN": 14}, "largest_force_ev_per_angstrom": 0.03, "relaxed_positions_of_atoms_that_moved_over_0.15_angstrom": {"O24": [2.03, 11.01, 6.71], "O44": [5.43, 11.04, 6.12], "O71": [3.47, 8.52, 7.68]}}]}